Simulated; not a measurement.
{"formula": "Pr2NCl3", "space_group": "Ibam", "property": "band gap under pressure", "method": {"name": "r²SCAN, from cells of slightly less and more volume with the shape and atoms relaxed, at 0 K", "program": "our DFT code", "known_error": "In our tests of r²SCAN on nine mostly stiff crystals without moments, the gap's dE/d ln V was on average 1.0 eV from the measured one and its dE/dP 7 meV per GPa, though a soft crystal's error per GPa can be many times that; none of those tests used our PAW files with 4f in the core."}, "notes": ["With 4f held in the core, the band edges are those of the other electrons, and the real crystal may have a 4f level between them.", "The remaining notes are on the crystal's structure and ground state.", "Pr is calculated as trivalent, with its 4f electrons held in the core, so their moment and levels are left out. Its PAW file is pslibrary's, regenerated with an added f projector that was set by agreement with VASP.", "The gap in r²SCAN is usually too narrow, but the 4f levels that are left out, above all Pr's and Tb's, can really lie inside a wide gap, and make the real one narrower still."], "caution": "Some of these results are doubtful; see the notes after them.", "structure": {"cell": {"a": 6.882, "b": 13.656, "c": 6.196}, "sites": [["Pr", "8j", 0.1769, 0.0933, 0], ["N", "4a", 0, 0, 0.25], ["Cl", "4b", 0.5, 0, 0.25], ["Cl", "8j", 0.1805, 0.7987, 0]], "relaxed_in": "r²SCAN", "starting_structure": "a calculated one from the Materials Project"}, "values": {"gap_slope_with_pressure_meV_per_GPa": -67.6, "gap_slope_with_log_volume_eV": 3.28, "least_direct_gap_slope_with_log_volume_eV": null, "hydrostatic_bulk_modulus_GPa": 48.5}, "ground_state": {"method": "r²SCAN", "program": "our DFT code", "energy_above_hull_meV_per_atom": 0, "band_gap_eV": 3.73, "magnetic_order_without_4f_moments": "none"}, "notes_on_the_results": {"notes": ["With 2% less and more volume (steps of 0.02 in ln V), and the shape and atoms relaxed, the pressure changes by +1.00 and −0.93 GPa, which is a bulk modulus of 48.5 GPa. Each 1% of volume changes a by 0.43%, b by 0.26% and c by 0.30%.", "The r²SCAN gap changes by −70 meV when squeezed and by +62 meV when stretched, so dE/d ln V is 3.28 eV and dE/dP is −67.6 meV per GPa.", "The least direct gap changes by −72 meV when squeezed and by +63 meV when stretched. Those make no single slope. The squeezed side alone gives a dE/d ln V of 3.59 eV and the stretched side 3.16, and neither counts as a result.", "In this method a strain lowers the structure's energy, so it is mechanically unstable, and these results are for it with its symmetry kept."]}, "run_times": {"this_property": ["Our DFT code, r²SCAN relaxation in a fixed cell, 6 runs (12 atoms, 128 k-points): from 10 s (3 steps) to 20 s (4 steps) on 16 vCPUs, summing to 86 s.", "Our DFT code, r²SCAN single point with band energies, 3 runs (12 atoms, 32 k-points): from 11 s to 12 s (both of those: bands at 47 k-points) on 4 vCPUs (AMD EPYC), summing to 34 s.", "Together these used 25 vCPU-minutes."]}}